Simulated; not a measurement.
{"formula": "LiTl2AsI6", "space_group": "R3", "property": "orbital make-up of the electronic states", "method": {"name": "r²SCAN+rVV10, with Löwdin's projections of the states", "program": "our DFT code", "known_error": "In our tests on 61 crystals, our DFT code and VASP agreed within 0.05 eV on a centre and 1 point on a share nine times in ten, but another choice of orbitals often changes a share by 10 to 60% of itself, and typically moves a centre by 0.1 eV, or by 0.3 for an early metal's d and 0.7 for a metal's p."}, "notes": ["Our DFT code projects the states on free atoms' orbitals, made orthogonal by Löwdin's method, and our own script averages over energy, so counts and shares are approximate.", "A shell's centre is the mean energy of the middle 80% of its filled states, over all its element's atoms, and its marks are the means around their 10% and 90% points. Its count includes its share of the bonds, so a formally empty shell has one too.", "Energies are from the valence-band top, and states are counted down to −17 eV. A shell may have gaps between its marks, so its centre is a mean and needn't be a level. Weight in a distant band can pull a mark far out, and the centre too.", "The shares of the highest filled and the lowest empty state are means over any states that are degenerate with them. Those within 0.3 eV can differ, since a flatter band nearby can outweigh that state.", "The rest of the states lies in shells that aren't named, such as most elements' outer s, or in no orbital, as between the atoms. Most metals' empty p shells aren't projected on, so their neighbours' counts and shares take in part of that weight.", "These states are calculated without spin–orbit coupling, which would split I 5p and Tl 6p.", "The remaining notes are on the crystal's structure and ground state.", "Without spin–orbit coupling, the gap in r²SCAN+rVV10 of a halide of Tl or Pb is typically about 10% too narrow.", "With spin–orbit coupling a gap in r²SCAN+rVV10 is usually too narrow, so it needn't be nearer the real one than the gap without."], "caution": "The crystal's structure or ground state is in some doubt; see the notes after the results.", "values": {"filled_shells": {"Tl 6s": {"electrons_per_atom": 2.0, "centre_eV": -4.13, "lower_mark_eV": -4.9, "upper_mark_eV": -0.8}, "Tl 6p": {"electrons_per_atom": 0.9, "centre_eV": null, "lower_mark_eV": null, "upper_mark_eV": -1.0}, "As 4s": {"electrons_per_atom": 2.0, "centre_eV": -10.27, "lower_mark_eV": -13.3, "upper_mark_eV": -2.4}, "As 4p": {"electrons_per_atom": 2.7, "centre_eV": null, "lower_mark_eV": null, "upper_mark_eV": -2.5}, "I 5p": {"electrons_per_atom": 5.3, "centre_eV": -1.64, "lower_mark_eV": -3.9, "upper_mark_eV": -0.5}}, "shares_within_0.3_eV_of_the_valence_band_top_percent": {"I 5p": 87, "Tl 6s": 9, "As 4s": 1, "As 4p": 1, "Tl 6p": 1, "the rest": 1}, "shares_within_0.3_eV_of_the_conduction_band_bottom_percent": {"As 4p": 49, "I 5p": 31, "Tl 6p": 3, "the rest": 17}, "shares_of_the_highest_filled_state_percent": {"I 5p": 90, "Tl 6s": 6, "As 4s": 2, "the rest": 1}, "shares_of_the_lowest_empty_state_percent": {"As 4p": 50, "I 5p": 27, "Tl 6p": 1, "the rest": 23}}, "structure": {"cell": {"a": 8.131, "c": 19.055}, "sites": [["Li", "3a", 0, 0, 0], ["Tl", "3a", 0, 0, 0.2317], ["Tl", "3a", 0, 0, 0.7408], ["As", "3a", 0, 0, 0.5061], ["I", "9b", 0.0948, 0.3421, 0.0897], ["I", "9b", -0.093, 0.6528, 0.9269]], "relaxed_in": "r²SCAN+rVV10", "starting_structure": "a calculated one from the Alexandria database"}, "ground_state": {"method": "r²SCAN+rVV10", "program": "our DFT code", "energy_above_hull_meV_per_atom": 54, "magnetic_order": "none"}, "notes_on_the_results": {"notes": ["Part of Tl 6p lies far down, among the s bands, which pull its lower mark down to −12.3 eV, and can pull its centre too, which comes out at −3.44 eV, so neither is given as a value.", "Part of As 4p lies far down, among the s bands, which pull its lower mark down to −9.9 eV, and can pull its centre too, which comes out at −4.28 eV, so neither is given as a value.", "The remaining notes are on the crystal's structure and ground state.", "The crystal's relaxation moved far from the starting structure."]}, "run_times": {"this_property": ["Our DFT code, r²SCAN+rVV10 single point with density of states (10 atoms, 4×4×4 k-mesh, 9×9×9 k-mesh for the density of states): 30 s on 16 vCPUs (AMD EPYC)."]}}